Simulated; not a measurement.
{"formula": "Ag2Al", "space_group": "Cm", "property": "electric field gradients and quadrupole couplings", "method": {"name": "r²SCAN", "program": "dft", "known_error": "In our tests on 74 crystals, 83 quadrupole couplings of various elements lay typically 10% from the measured ones, and within 25% four times in five, though small ones can be far off."}, "notes": ["The gradients are for atoms at rest. Vzz is the tensor's principal value of largest size. A coupling is the size of eQVzz/h, for the isotope's tabulated quadrupole moment Q (Stone, IAEA, INDC(NDS)-0833, 2021). A site's number counts its element's sites in the structure's order."], "caution": "Some of these results are doubtful; see the notes after them.", "structure": {"cell": {"a": 10.395, "b": 2.925, "c": 6.717, "beta": 102.99}, "sites": [["Ag", "2a", 0, 0, 0], ["Ag", "2a", 0.0577, 0, 0.5949], ["Ag", "2a", 0.3343, 0, 0.6632], ["Ag", "2a", 0.6815, 0, 0.311], ["Al", "2a", 0.3986, 0, 0.2761], ["Al", "2a", 0.7186, 0, 0.9227]], "relaxed_in": "r²SCAN", "starting_structure": "a calculated one from the Alexandria database"}, "values": {"sites": {"Ag1": {"Vzz_1e21_V_per_m2": 1.88, "asymmetry": 0.03}, "Ag2": {"Vzz_1e21_V_per_m2": -2.28, "asymmetry": 0.83}, "Ag3": {"Vzz_1e21_V_per_m2": -1.28, "asymmetry": 0.56}, "Ag4": {"Vzz_1e21_V_per_m2": 0.95, "asymmetry": 0.11}, "Al1": {"Vzz_1e21_V_per_m2": -1.09, "asymmetry": 0.43, "Vzz_axis": "at 38° to its shortest bond (to Ag)", "isotope": "27Al", "quadrupole_coupling_size_MHz": 3.86, "highest_NQR_line_MHz": 1.12}, "Al2": {"Vzz_1e21_V_per_m2": -0.9, "asymmetry": 0.96, "Vzz_axis": "at 25° to its shortest bond (to Ag)", "isotope": "27Al", "quadrupole_coupling_size_MHz": 3.2, "highest_NQR_line_MHz": 0.852}}}, "ground_state": {"method": "r²SCAN", "program": "dft", "energy_above_hull_meV_per_atom": 13, "magnetic_order": "none"}, "notes_on_the_results": {"notes": ["By Löwdin's projections, Al1's p orbital along the axis of Vzz holds 0.99 electrons, and the two across it 0.80 each on average; Al2's p orbital along the axis of Vzz holds 0.97 electrons, and the two across it 0.80 each on average. These counts move charge from anions to cations, so they compare only between sites with like neighbours, and to about 0.03 electron. In our tests an imbalance of under 0.2 electron followed the gradient poorly.", "At Ag1, Ag2, Ag3 and Ag4, a coarser mesh of k-points may change the gradient by up to a quarter, or by 0.04 × 10²¹ V/m² where it is small.", "Where the asymmetry is near 1, Vzz's sign and axis say little.", "The remaining notes are on the crystal's structure and ground state.", "Another structure of this formula, one built by analogy with a form of Ag₂Ga, in space group P-62m, lies 11 meV per atom below the crystal."]}, "run_times": {"this_property": ["r²SCAN single point with electric field gradients, 2 runs (6 atoms): 21 s (2,160 k-points) and 32 s (3,888 k-points) on 16 vCPUs (AMD EPYC).", "r²SCAN single point (6 atoms, 972 k-points): 38 s on 4 vCPUs (AMD EPYC).", "Together these used 17 vCPU-minutes."]}}